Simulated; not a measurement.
{"pair": "C–Ge", "atomic_numbers": [6, 32], "series": ["Short-range repulsion between C and another atom", "Short-range repulsion between Ge and another atom"], "about": "The energy of two neutral atoms as they're pushed together, over that of the separate atoms in the same method. It sets how an ion scatters and slows in plasma etching, sputtering and implantation. Each value is that of the lowest electronic state found with the nuclei at rest. A real collision can be too fast to stay in that state, and can eject electrons, and in a solid the neighbours change the last few eV.", "method": "All-electron calculations in PySCF, spin-unrestricted, with scalar relativity (spin-free X2C), Gaussian nuclei, density fitting and no spin–orbit coupling. The basis is Dyall's uncontracted all-electron triple-zeta one, to which we added even-tempered diffuse functions, and d and f functions in its gaps. It has no counterpoise correction. Of the functionals, r²SCAN is the main one, and only ωB97M-V has a term for dispersion.", "search": "At each distance r²SCAN searched the spins and the numbers of filled σ, π, δ and φ orbitals, in the like double-zeta basis, with real orbitals and the symmetry C2v. It moved one electron at a time, tried the neighbouring distances' configurations and orbitals, and tried opposite spins on the two atoms. The other methods ranked up to twelve of its configurations within 2 eV of its lowest, in that basis. Its own lowest few and each of theirs were then run in the triple-zeta basis, where each method gives its lowest. They all start from r²SCAN's orbitals, so they can miss a state that it puts higher or lacks, as where Hartree–Fock would part the two spins further, or slide into another of the same symmetry. No solution's stability was tested, so one may be a saddle point, and too high. For each free atom, up to eight within 2 eV were run in every method. A d-block atom was also run from every high-spin filling of its s and d orbitals, and of their hybrids. Under about 100 eV, Hartree–Fock then made a like search of its own for the pair, and gives the lower of its two results. MP2 and CCSD(T) weren't run on that search's states.", "correlated_methods": "CCSD(T) is unrestricted MP2 in the triple-zeta basis, plus the difference between CCSD(T) and MP2 in the double-zeta one, without its highest empty orbitals. For the pair it's the lowest over the configurations that are lowest in r²SCAN, ωB97M-V or MP2. A run with an amplitude over 0.6 has broken down, and isn't counted, for the pair or for an atom. CCSD(T) also needs the same Hartree–Fock determinant in both bases. So under 100 eV it isn't given where a jump in the difference between their MP2 correlation energies suggests otherwise, as at about 0.2% of points. MP2 and CCSD(T) correlate the outer 36 of the 38 electrons, and are given only at distances where a gap still lies between those and the rest. In MP2 tests of four heavy pairs that freeze shallow shells, that raised the repulsion by up to 4% at 20 to 110 eV, and by up to 16% at a few eV.", "formulas": "ZBL, Kr–C and Molière aren't calculations of this pair. They're the general screened Coulomb formulas that simulators of sputtering and implantation use, with the last two on Firsov's screening length, as in SDTrimSP's manual (Mutzke et al., report IPP 2019-02).", "numerical_checks": "A sample of 89 pairs was searched again, about twice as widely. Atoms with open d shells are the hardest to search, and there is one such atom in 39 of those pairs, and two in 14. Of the sample's 1845 distances, the second search was over 0.05 eV lower at 5 (at worst by 0.08 eV, for Mg–La at 2.2 Å, or 4% of its energy of 2.11 eV), and the first at 4 (at worst by 0.12 eV, for Br–Zr at 2 Å, or 7.1% of its energy of -1.67 eV). At 24 test geometries of 12 pairs, a much finer grid, exact integrals on the same density, and dropping fewer nearly dependent functions each moved r²SCAN's repulsion by at most 0.004 eV, and at most 0.7%.", "lab_check": "This sort of pair hasn't been checked against measurements, which we have only for pairs of noble gases. Pairs of noble gases missed our check against 26 curves of 14 pairs, which were fitted to the scattering of fast beams between 1954 and 1974, and mostly come from one review (Leonas, Sov. Phys. Usp. 15, 266 (1973)). At the middles of those curves, from 0.4 to 78 eV, r²SCAN's closest approach is off by a mean 5.4% (the mark was 5%, the signed mean is +3.7% and the worst 13%), CCSD(T)'s by 5.4% and the ZBL formula's by 9.7%. In its changes between pairs, of a mean 0.61 Å, r²SCAN is off by 21% (the mark was a third), with the right sign in 219 of the 222 over 0.1 Å.", "free_atoms_in_r²SCAN": {"C": {"spin": 2, "highest_filled_level_eV": -6.57}, "Ge": {"spin": 2, "highest_filled_level_eV": -4.69}}, "energies_eV": [{"distance_Å": 0.125, "r²SCAN": 9193.7, "LDA": 9186.5, "PBE0": 9193.0, "ωB97M-V": 9194.9, "Hartree–Fock": 9197.6, "MP2": 9194.4, "CCSD(T)": 9194.2, "ZBL": 9243.3, "Kr–C": 9350.7, "Molière": 8949.8}, {"distance_Å": 0.15, "r²SCAN": 6629.5, "LDA": 6623.0, "PBE0": 6628.9, "ωB97M-V": 6630.5, "Hartree–Fock": 6632.3, "MP2": 6629.6, "CCSD(T)": 6629.3, "ZBL": 6724.9, "Kr–C": 6811.9, "Molière": 6529.8}, {"distance_Å": 0.2, "r²SCAN": 3760.6, "LDA": 3755.2, "PBE0": 3760.1, "ωB97M-V": 3761.3, "Hartree–Fock": 3761.9, "MP2": 3759.8, "CCSD(T)": 3759.5, "ZBL": 3910.2, "Kr–C": 3992.3, "Molière": 3847.8}, {"distance_Å": 0.25, "r²SCAN": 2346.2, "LDA": 2340.8, "PBE0": 2345.8, "ωB97M-V": 2346.9, "Hartree–Fock": 2347.5, "MP2": 2345.5, "CCSD(T)": 2345.2, "ZBL": 2466.7, "Kr–C": 2550.1, "Molière": 2487.8}, {"distance_Å": 0.3, "r²SCAN": 1579.9, "LDA": 1574.4, "PBE0": 1579.7, "ωB97M-V": 1580.9, "Hartree–Fock": 1582.4, "MP2": 1580.0, "CCSD(T)": 1579.9, "ZBL": 1643.1, "Kr–C": 1722.2, "Molière": 1713.9}, {"distance_Å": 0.35, "r²SCAN": 1113.8, "LDA": 1108.3, "PBE0": 1114.3, "ωB97M-V": 1115.4, "Hartree–Fock": 1119.8, "MP2": 1115.4, "CCSD(T)": 1115.8, "ZBL": 1139.3, "Kr–C": 1209.5, "Molière": 1235.8}, {"distance_Å": 0.4, "r²SCAN": 785.5, "LDA": 780.9, "PBE0": 785.9, "ωB97M-V": 786.8, "Hartree–Fock": 790.9, "MP2": 786.4, "CCSD(T)": 787.0, "ZBL": 815.0, "Kr–C": 874.7, "Molière": 921.4}, {"distance_Å": 0.45, "r²SCAN": 555.3, "LDA": 551.6, "PBE0": 555.6, "ωB97M-V": 556.2, "Hartree–Fock": 559.2, "MP2": 555.5, "CCSD(T)": 556.1, "ZBL": 597.9, "Kr–C": 647.3, "Molière": 704.5}, {"distance_Å": 0.5, "r²SCAN": 398.7, "LDA": 395.5, "PBE0": 399.0, "ωB97M-V": 399.5, "Hartree–Fock": 402.1, "MP2": 398.6, "CCSD(T)": 399.2, "ZBL": 447.9, "Kr–C": 488.1, "Molière": 549.0}, {"distance_Å": 0.6, "r²SCAN": 217.2, "LDA": 214.5, "PBE0": 217.5, "ωB97M-V": 217.8, "Hartree–Fock": 220.5, "MP2": 216.9, "CCSD(T)": 217.7, "ZBL": 264.2, "Kr–C": 290.5, "Molière": 347.3}, {"distance_Å": 0.7, "r²SCAN": 126.2, "LDA": 123.8, "PBE0": 126.5, "ωB97M-V": 126.7, "Hartree–Fock": 129.7, "MP2": 126.0, "CCSD(T)": 126.7, "ZBL": 164.0, "Kr–C": 181.4, "Molière": 228.1}, {"distance_Å": 0.8, "r²SCAN": 76.4, "LDA": 74.17, "PBE0": 76.72, "ωB97M-V": 76.85, "Hartree–Fock": 80.01, "MP2": 76.21, "CCSD(T)": 76.92, "ZBL": 105.8, "Kr–C": 117.5, "Molière": 153.5}, {"distance_Å": 0.9, "r²SCAN": 46.74, "LDA": 44.67, "PBE0": 47.05, "ωB97M-V": 47.15, "Hartree–Fock": 50.54, "MP2": 46.58, "CCSD(T)": 47.25, "ZBL": 70.27, "Kr–C": 78.44, "Molière": 105.2}, {"distance_Å": 1.0, "r²SCAN": 27.93, "LDA": 25.98, "PBE0": 28.23, "ωB97M-V": 28.34, "Hartree–Fock": 31.9, "MP2": 27.78, "CCSD(T)": 28.37, "ZBL": 47.79, "Kr–C": 53.6, "Molière": 73.08}, {"distance_Å": 1.1, "r²SCAN": 15.68, "LDA": 13.82, "PBE0": 15.97, "ωB97M-V": 16.11, "Hartree–Fock": 19.65, "MP2": 15.52, "CCSD(T)": 16.0, "ZBL": 33.14, "Kr–C": 37.32, "Molière": 51.29}, {"distance_Å": 1.2, "r²SCAN": 7.763, "LDA": 5.993, "PBE0": 8.032, "ωB97M-V": 8.201, "Hartree–Fock": 11.44, "MP2": 7.6, "CCSD(T)": 7.928, "ZBL": 23.37, "Kr–C": 26.38, "Molière": 36.3}, {"distance_Å": 1.3, "r²SCAN": 2.802, "LDA": 1.114, "PBE0": 3.049, "ωB97M-V": 3.235, "Hartree–Fock": 6.169, "MP2": 2.631, "CCSD(T)": 2.832, "ZBL": 16.72, "Kr–C": 18.87, "Molière": 25.88}, {"distance_Å": 1.4, "r²SCAN": -0.154, "LDA": -1.772, "PBE0": 0.074, "ωB97M-V": 0.263, "Hartree–Fock": 2.429, "MP2": -0.344, "CCSD(T)": -0.229, "ZBL": 12.12, "Kr–C": 13.63, "Molière": 18.56}, {"distance_Å": 1.5, "r²SCAN": -2.184, "LDA": -3.334, "PBE0": -2.024, "ωB97M-V": -1.804, "Hartree–Fock": 0.147, "MP2": -1.999, "CCSD(T)": -1.929, "ZBL": 8.895, "Kr–C": 9.932, "Molière": 13.38}], "closest_approach": {"about": "The turning point of a head-on collision with that energy in the centre-of-mass frame, by interpolating each method's energies.", "values": [{"energy_eV": 1, "distance_Å": {"r²SCAN": 1.356, "LDA": 1.303, "PBE0": 1.365, "ωB97M-V": 1.372, "Hartree–Fock": 1.443, "MP2": 1.348, "CCSD(T)": 1.353, "ZBL": 2.323, "Kr–C": 2.276, "Molière": 2.333}, "formulas'_errors_in_%_of_r²SCAN's_distance": {"ZBL": 71.3, "Kr–C": 67.8, "Molière": 72.0}, "of_the_methods_but_Hartree–Fock": {"spread_in_%_of_r²SCAN's_distance": 5.1, "against_ZBL": "all stop the atoms closer together"}}, {"energy_eV": 3, "distance_Å": {"r²SCAN": 1.295, "LDA": 1.255, "PBE0": 1.301, "ωB97M-V": 1.306, "Hartree–Fock": 1.383, "MP2": 1.291, "CCSD(T)": 1.296, "ZBL": 1.883, "Kr–C": 1.895, "Molière": 1.973}, "formulas'_errors_in_%_of_r²SCAN's_distance": {"ZBL": 45.4, "Kr–C": 46.4, "Molière": 52.3}, "of_the_methods_but_Hartree–Fock": {"spread_in_%_of_r²SCAN's_distance": 4.0, "against_ZBL": "all stop the atoms closer together"}}, {"energy_eV": 10, "distance_Å": {"r²SCAN": 1.167, "LDA": 1.143, "PBE0": 1.171, "ωB97M-V": 1.173, "Hartree–Fock": 1.224, "MP2": 1.165, "CCSD(T)": 1.17, "ZBL": 1.462, "Kr–C": 1.498, "Molière": 1.59}, "formulas'_errors_in_%_of_r²SCAN's_distance": {"ZBL": 25.3, "Kr–C": 28.4, "Molière": 36.3}, "of_the_methods_but_Hartree–Fock": {"spread_in_%_of_r²SCAN's_distance": 2.6, "against_ZBL": "all stop the atoms closer together"}}, {"energy_eV": 30, "distance_Å": {"r²SCAN": 0.987, "LDA": 0.975, "PBE0": 0.989, "ωB97M-V": 0.989, "Hartree–Fock": 1.013, "MP2": 0.986, "CCSD(T)": 0.99, "ZBL": 1.128, "Kr–C": 1.162, "Molière": 1.256}, "formulas'_errors_in_%_of_r²SCAN's_distance": {"ZBL": 14.3, "Kr–C": 17.8, "Molière": 27.3}, "of_the_methods_but_Hartree–Fock": {"spread_in_%_of_r²SCAN's_distance": 1.5, "against_ZBL": "all stop the atoms closer together"}}, {"energy_eV": 100, "distance_Å": {"r²SCAN": 0.746, "LDA": 0.741, "PBE0": 0.746, "ωB97M-V": 0.747, "Hartree–Fock": 0.753, "MP2": 0.745, "CCSD(T)": 0.747, "ZBL": 0.813, "Kr–C": 0.839, "Molière": 0.914}, "formulas'_errors_in_%_of_r²SCAN's_distance": {"ZBL": 9.1, "Kr–C": 12.5, "Molière": 22.5}, "of_the_methods_but_Hartree–Fock": {"spread_in_%_of_r²SCAN's_distance": 0.8, "against_ZBL": "all stop the atoms closer together"}}, {"energy_eV": 300, "distance_Å": {"r²SCAN": 0.545, "LDA": 0.544, "PBE0": 0.545, "ωB97M-V": 0.546, "Hartree–Fock": 0.547, "MP2": 0.545, "CCSD(T)": 0.546, "ZBL": 0.575, "Kr–C": 0.593, "Molière": 0.634}, "formulas'_errors_in_%_of_r²SCAN's_distance": {"ZBL": 5.4, "Kr–C": 8.8, "Molière": 16.3}, "of_the_methods_but_Hartree–Fock": {"spread_in_%_of_r²SCAN's_distance": 0.4, "against_ZBL": "all stop the atoms closer together"}}, {"energy_eV": 1000, "distance_Å": {"r²SCAN": 0.3654, "LDA": 0.3647, "PBE0": 0.3655, "ωB97M-V": 0.3657, "Hartree–Fock": 0.3663, "MP2": 0.3656, "CCSD(T)": 0.3657, "ZBL": 0.369, "Kr–C": 0.3789, "Molière": 0.3856}, "formulas'_errors_in_%_of_r²SCAN's_distance": {"ZBL": 1.0, "Kr–C": 3.7, "Molière": 5.5}, "of_the_methods_but_Hartree–Fock": {"spread_in_%_of_r²SCAN's_distance": 0.3, "against_ZBL": "all stop the atoms closer together"}}, {"energy_eV": 3000, "distance_Å": {"r²SCAN": 0.2229, "LDA": 0.2227, "PBE0": 0.2228, "ωB97M-V": 0.2229, "Hartree–Fock": 0.2229, "MP2": 0.2228, "CCSD(T)": 0.2228, "ZBL": 0.2279, "Kr–C": 0.231, "Molière": 0.2275}, "formulas'_errors_in_%_of_r²SCAN's_distance": {"ZBL": 2.3, "Kr–C": 3.7, "Molière": 2.1}, "of_the_methods_but_Hartree–Fock": {"spread_in_%_of_r²SCAN's_distance": 0.1, "against_ZBL": "all stop the atoms closer together"}}]}, "momentum_transfer_cross_section": {"about": "The classical scattering integral of 1 − cos θ over the impact area, at that energy in the centre-of-mass frame, by our own quadrature. A calculated curve counts only where it's positive, so the pair's attraction is left out. The nuclear stopping is the energy that the moving atom loses to one at rest, integrated over the impact area, and so is that area times half its loss in a head-on collision. It's for the elements' mean masses, and leaves out electronic stopping.", "values": [{"energy_eV": 100, "area_Å²": {"r²SCAN": 2.14, "LDA": 2.11, "PBE0": 2.15, "ωB97M-V": 2.15, "Hartree–Fock": 2.2, "MP2": 2.14, "CCSD(T)": 2.15, "ZBL": 2.57, "Kr–C": 2.74, "Molière": 3.25}, "formulas'_errors_in_%_of_r²SCAN's_area": {"ZBL": 20.0, "Kr–C": 27.9, "Molière": 51.6}, "nuclear_stopping": {"C on Ge": {"energy_in_the_laboratory_eV": 117, "eV_Å²": {"r²SCAN": 60.8, "ZBL": 73.0}}, "Ge on C": {"energy_in_the_laboratory_eV": 705, "eV_Å²": {"r²SCAN": 368.0, "ZBL": 441.0}}}}, {"energy_eV": 300, "area_Å²": {"r²SCAN": 1.18, "LDA": 1.17, "PBE0": 1.18, "ωB97M-V": 1.18, "Hartree–Fock": 1.19, "MP2": 1.18, "CCSD(T)": 1.18, "ZBL": 1.34, "Kr–C": 1.43, "Molière": 1.67}, "formulas'_errors_in_%_of_r²SCAN's_area": {"ZBL": 13.6, "Kr–C": 21.1, "Molière": 41.7}, "nuclear_stopping": {"C on Ge": {"energy_in_the_laboratory_eV": 350, "eV_Å²": {"r²SCAN": 100.0, "ZBL": 114.0}}, "Ge on C": {"energy_in_the_laboratory_eV": 2114, "eV_Å²": {"r²SCAN": 607.0, "ZBL": 690.0}}}}, {"energy_eV": 1000, "area_Å²": {"r²SCAN": 0.558, "LDA": 0.556, "PBE0": 0.558, "ωB97M-V": 0.559, "Hartree–Fock": 0.56, "MP2": 0.558, "CCSD(T)": 0.559, "ZBL": 0.585, "Kr–C": 0.621, "Molière": 0.676}, "formulas'_errors_in_%_of_r²SCAN's_area": {"ZBL": 4.9, "Kr–C": 11.3, "Molière": 21.1}, "nuclear_stopping": {"C on Ge": {"energy_in_the_laboratory_eV": 1165, "eV_Å²": {"r²SCAN": 158.0, "ZBL": 166.0}}, "Ge on C": {"energy_in_the_laboratory_eV": 7047, "eV_Å²": {"r²SCAN": 958.0, "ZBL": 1000.0}}}}, {"energy_eV": 3000, "area_Å²": {"r²SCAN": 0.234, "LDA": 0.233, "PBE0": 0.234, "ωB97M-V": 0.234, "Hartree–Fock": 0.234, "MP2": 0.234, "CCSD(T)": 0.234, "ZBL": 0.242, "Kr–C": 0.252, "Molière": 0.253}, "formulas'_errors_in_%_of_r²SCAN's_area": {"ZBL": 3.4, "Kr–C": 7.8, "Molière": 8.2}, "nuclear_stopping": {"C on Ge": {"energy_in_the_laboratory_eV": 3496, "eV_Å²": {"r²SCAN": 199.0, "ZBL": 206.0}}, "Ge on C": {"energy_in_the_laboratory_eV": 21141, "eV_Å²": {"r²SCAN": 1200.0, "ZBL": 1240.0}}}}]}, "electronic_states": {"about": "In r²SCAN. The screening is the energy as a share of the bare nuclei's repulsion. The spin is the excess of electrons with one spin over those with the other, or 2S. Where S² is well over S(S + 1), the determinant mixes several spin states, and its spin needn't be the true ground state's. Other methods' spins are given where their lowest configuration's differs. A dipole is positive if the second atom's end is. The next configuration's energy is over the lowest's, and is given only where one that was run lies within 1 eV. It has to differ in its numbers of σ, π, δ or φ electrons, or of doubly filled orbitals.", "values": [{"distance_Å": 0.125, "screening": 0.416, "electrons": "18 σ, 16 π, 4 δ", "spin": 0, "S²": 0.0, "highest_filled_level_eV": -2.85, "dipole_D": -1.35, "starts_tried": 7}, {"distance_Å": 0.15, "screening": 0.36, "electrons": "18 σ, 16 π, 4 δ", "spin": 0, "S²": 0.0, "highest_filled_level_eV": -3.67, "dipole_D": -0.87, "starts_tried": 5}, {"distance_Å": 0.2, "screening": 0.272, "electrons": "18 σ, 16 π, 4 δ", "spin": 0, "S²": 0.0, "highest_filled_level_eV": -3.97, "dipole_D": 0.42, "starts_tried": 5}, {"distance_Å": 0.25, "screening": 0.212, "electrons": "18 σ, 16 π, 4 δ", "spin": 0, "S²": 0.0, "highest_filled_level_eV": -3.78, "dipole_D": 1.55, "starts_tried": 6}, {"distance_Å": 0.3, "screening": 0.171, "electrons": "18 σ, 16 π, 4 δ", "spin": 0, "S²": 0.0, "highest_filled_level_eV": -3.63, "dipole_D": 2.59, "starts_tried": 6}, {"distance_Å": 0.35, "screening": 0.141, "electrons": "18 σ, 16 π, 4 δ", "spin": 0, "S²": 0.0, "highest_filled_level_eV": -3.92, "dipole_D": 3.45, "starts_tried": 5}, {"distance_Å": 0.4, "screening": 0.114, "electrons": "18 σ, 16 π, 4 δ", "spin": 0, "S²": 0.0, "highest_filled_level_eV": -7.17, "dipole_D": 0.9, "starts_tried": 5}, {"distance_Å": 0.45, "screening": 0.0904, "electrons": "18 σ, 16 π, 4 δ", "spin": 0, "S²": 0.0, "highest_filled_level_eV": -9.03, "dipole_D": -0.08, "starts_tried": 5}, {"distance_Å": 0.5, "screening": 0.0721, "electrons": "18 σ, 16 π, 4 δ", "spin": 0, "S²": 0.0, "highest_filled_level_eV": -8.96, "dipole_D": -0.28, "starts_tried": 5}, {"distance_Å": 0.6, "screening": 0.0471, "electrons": "18 σ, 16 π, 4 δ", "spin": 0, "S²": 0.0, "highest_filled_level_eV": -8.69, "dipole_D": -0.15, "starts_tried": 5}, {"distance_Å": 0.7, "screening": 0.0319, "electrons": "18 σ, 16 π, 4 δ", "spin": 0, "S²": 0.0, "highest_filled_level_eV": -8.37, "dipole_D": 0.21, "starts_tried": 5}, {"distance_Å": 0.8, "screening": 0.0221, "electrons": "18 σ, 16 π, 4 δ", "spin": 0, "S²": 0.0, "highest_filled_level_eV": -8.23, "dipole_D": 0.62, "starts_tried": 5}, {"distance_Å": 0.9, "screening": 0.0152, "electrons": "18 σ, 16 π, 4 δ", "spin": 0, "S²": 0.0, "highest_filled_level_eV": -8.23, "dipole_D": 0.98, "starts_tried": 5}, {"distance_Å": 1.0, "screening": 0.0101, "electrons": "18 σ, 16 π, 4 δ", "spin": 0, "S²": 0.0, "highest_filled_level_eV": -8.35, "dipole_D": 1.24, "starts_tried": 5}, {"distance_Å": 1.1, "screening": 0.00624, "electrons": "18 σ, 16 π, 4 δ", "spin": 0, "S²": 0.0, "highest_filled_level_eV": -7.97, "dipole_D": 1.43, "starts_tried": 5}, {"distance_Å": 1.2, "screening": 0.00337, "electrons": "18 σ, 16 π, 4 δ", "spin": 0, "S²": 0.0, "highest_filled_level_eV": -7.54, "dipole_D": 1.59, "starts_tried": 11}, {"distance_Å": 1.3, "screening": 0.00132, "electrons": "18 σ, 16 π, 4 δ", "spin": 0, "S²": 0.0, "highest_filled_level_eV": -7.17, "dipole_D": 1.76, "next_configuration_eV": 0.84, "starts_tried": 14}, {"distance_Å": 1.4, "screening": -7.82e-05, "electrons": "18 σ, 16 π, 4 δ", "spin": 0, "S²": 0.05, "highest_filled_level_eV": -6.82, "dipole_D": 1.9, "spin_in_other_methods": {"Hartree–Fock": 2}, "next_configuration_eV": 0.14, "starts_tried": 16}, {"distance_Å": 1.5, "screening": -0.00118, "electrons": "19 σ, 15 π, 4 δ", "spin": 2, "S²": 2.02, "highest_filled_level_eV": -6.4, "dipole_D": 1.15, "spin_in_other_methods": {"LDA": 0, "MP2": 0, "CCSD(T)": 0}, "next_configuration_eV": 0.42, "starts_tried": 19}]}, "convergence_with_the_basis": [{"distance_Å": 0.2, "r²SCAN_eV": {"double_zeta": 3777.4, "triple_zeta": 3760.6, "quadruple_zeta": 3759.6}, "triple_over_quadruple_in_%": 0.0}, {"distance_Å": 0.5, "r²SCAN_eV": {"double_zeta": 402.0, "triple_zeta": 398.7, "quadruple_zeta": 398.5}, "triple_over_quadruple_in_%": 0.1}, {"distance_Å": 1.0, "r²SCAN_eV": {"double_zeta": 28.43, "triple_zeta": 27.93, "quadruple_zeta": 27.8}, "triple_over_quadruple_in_%": 0.5}, {"distance_Å": 1.3, "r²SCAN_eV": {"double_zeta": 2.941, "triple_zeta": 2.802, "quadruple_zeta": 2.773}, "triple_over_quadruple_in_%": 1.0}], "against_VASP": {"about": "How close VASP's PAW files can come. These are other runs than those above: r²SCAN without spin and with Fermi smearing of 0.3 eV, for the pair and its atoms, so that both codes treat spin and occupations alike. The values are free energies. VASP had its PBE-made files, a cubic box of 11 Å and the stated cutoff. Its error is against PySCF with all electrons, and includes those of its frozen cores, its overlapping spheres, its cutoff and its box, and that of PySCF's basis. The box's reached 3.5% in tests with Cs, at 3 eV. VASP's error is given as a percentage only where the all-electron repulsion is over 3 eV. A null is a run that didn't converge or finish, as VASP's may not where its spheres overlap far.", "values": [{"distance_Å": 0.7, "all_electrons_eV": 125.0, "VASP_eV": {"C and Ge at 400 eV": 102.2, "C and Ge_d at 400 eV": 157.2, "C_h_GW and Ge_sv_GW at 900 eV": 160.4}, "error_in_%": {"C and Ge at 400 eV": -18.3, "C and Ge_d at 400 eV": 25.8, "C_h_GW and Ge_sv_GW at 900 eV": 28.3}}, {"distance_Å": 0.8, "all_electrons_eV": 75.26, "VASP_eV": {"C and Ge at 400 eV": 68.2, "C and Ge_d at 400 eV": 91.14, "C_h_GW and Ge_sv_GW at 900 eV": 90.36}, "error_in_%": {"C and Ge at 400 eV": -9.4, "C and Ge_d at 400 eV": 21.1, "C_h_GW and Ge_sv_GW at 900 eV": 20.1}}, {"distance_Å": 0.9, "all_electrons_eV": 45.6, "VASP_eV": {"C and Ge at 400 eV": 44.34, "C and Ge_d at 400 eV": 52.08, "C_h_GW and Ge_sv_GW at 900 eV": 51.26}, "error_in_%": {"C and Ge at 400 eV": -2.8, "C and Ge_d at 400 eV": 14.2, "C_h_GW and Ge_sv_GW at 900 eV": 12.4}}, {"distance_Å": 1.0, "all_electrons_eV": 26.79, "VASP_eV": {"C and Ge at 400 eV": 27.5, "C and Ge_d at 400 eV": 29.02, "C_h_GW and Ge_sv_GW at 900 eV": 28.61}, "error_in_%": {"C and Ge at 400 eV": 2.7, "C and Ge_d at 400 eV": 8.4, "C_h_GW and Ge_sv_GW at 900 eV": 6.8}}, {"distance_Å": 1.1, "all_electrons_eV": 14.54, "VASP_eV": {"C and Ge at 400 eV": 15.69, "C and Ge_d at 400 eV": 15.19, "C_h_GW and Ge_sv_GW at 900 eV": 15.06}, "error_in_%": {"C and Ge at 400 eV": 8.0, "C and Ge_d at 400 eV": 4.5, "C_h_GW and Ge_sv_GW at 900 eV": 3.6}}, {"distance_Å": 1.2, "all_electrons_eV": 6.605, "VASP_eV": {"C and Ge at 400 eV": 7.621, "C and Ge_d at 400 eV": 6.772, "C_h_GW and Ge_sv_GW at 900 eV": 6.778}, "error_in_%": {"C and Ge at 400 eV": 15.4, "C and Ge_d at 400 eV": 2.5, "C_h_GW and Ge_sv_GW at 900 eV": 2.6}}, {"distance_Å": 1.3, "all_electrons_eV": 1.59, "VASP_eV": {"C and Ge at 400 eV": 2.314, "C and Ge_d at 400 eV": 1.62, "C_h_GW and Ge_sv_GW at 900 eV": 1.674}}, {"distance_Å": 1.4, "all_electrons_eV": -1.49, "VASP_eV": {"C and Ge at 400 eV": -1.022, "C and Ge_d at 400 eV": -1.498, "C_h_GW and Ge_sv_GW at 900 eV": -1.439}}, {"distance_Å": 1.5, "all_electrons_eV": -3.313, "VASP_eV": {"C and Ge at 400 eV": -3.022, "C and Ge_d at 400 eV": -3.324, "C_h_GW and Ge_sv_GW at 900 eV": -3.278}}, {"distance_Å": 1.6, "all_electrons_eV": -4.319, "VASP_eV": {"C and Ge at 400 eV": -4.148, "C and Ge_d at 400 eV": -4.321, "C_h_GW and Ge_sv_GW at 900 eV": -4.296}}, {"distance_Å": 1.8, "all_electrons_eV": -4.944, "VASP_eV": {"C and Ge at 400 eV": -4.9, "C and Ge_d at 400 eV": -4.939, "C_h_GW and Ge_sv_GW at 900 eV": -4.937}}]}, "run_times": ["a free atom's levels in PySCF, in r²SCAN and then Hartree–Fock, to choose its frozen core, 2 runs (1 atoms): 2 to 3 s each on 16 vCPUs (AMD EPYC).", "all-electron runs of a free atom in PySCF: a search of its configurations in r²SCAN, and then LDA, PBE0, ωB97M-V, Hartree–Fock, MP2 and CCSD(T), 2 runs (1 atoms): 6 to 179 s each on 16 vCPUs (AMD EPYC).", "all-electron runs of the pair at each distance in PySCF: a search of its configurations in r²SCAN, and then LDA, PBE0, ωB97M-V, Hartree–Fock, MP2 and CCSD(T) (2 atoms): 2,135 s on 16 vCPUs (Intel Xeon).", "a search of the pair's configurations, in all-electron Hartree–Fock in PySCF (2 atoms): 86 s on 16 vCPUs (AMD EPYC).", "all-electron r²SCAN single points without spin in PySCF, of the pair and its atoms (2 atoms): 26 s on 16 vCPUs (AMD EPYC)."]}